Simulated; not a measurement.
{"formula": "Bi2Ge3Te6", "space_group": "R3m", "property": "lattice thermal conductivity", "of": {"temperature_K": 300}, "method": {"name": "the phonons' Boltzmann equation with three-phonon, four-phonon and isotope scattering but none by electrons, and wave-like tunnelling between branches, on forces from r²SCAN+rVV10", "program": "The DFT code, phono3py 4.13 and FourPhonon 1.3, with our own scripts for the force constants", "known_error": "In our test of r²SCAN+rVV10 near 300 K on 14 crystals of layers or chains, and none of molecules, it was typically a factor of 1.4 from the measured value, and mostly too high. None of those was a metal or a magnet, or held hydrogen."}, "notes": ["The crystal is taken as perfectly ordered, and any mixing of its elements on one kind of site, as in a solid solution, would usually lower the conductivity, and greatly if their masses differ widely.", "The conductivity is a mean over directions, for the perfect lattice as it is at 0 K, whether or not that survives to this temperature.", "The force constants were fitted to the forces in 128 randomly displaced supercells, without the long-range forces of Born charges, which need a gap.", "The strongest bonds set the cubic forces' share, which says little of a loosely held atom.", "The carriers' medians are weighted by the heat that each mode carries, and that of the free path needn't be the product of the other two. These medians follow whichever modes still carry the heat, so more scattering can raise them.", "Branches are counted from the lowest at each wavevector.", "The phonons' mesh has 729 wavevectors, and a listed mode's share of the heat is that of all its equivalent wavevectors together. The modes nearest Γ also stand for the longer waves that the mesh misses, so their shares, and those of the lowest frequencies, depend on the mesh.", "Tunnelling between branches is in the conductivity, and is left out of the shares of the heat and of the medians. Tunnelling isn't calculated again for any figure in grains, with one isotope or without four-phonon scattering.", "The grains' walls are taken to scatter every phonon.", "The heat capacity and the diffusivity too are the vibrations' alone.", "The supercells' electrons are smeared by 0.2 eV, which weakens any anomaly that comes from the Fermi surface.", "Wavevectors q are in the reciprocal axes of the conventional cell.", "The vibrations are calculated without spin–orbit coupling, which can shift them with such heavy atoms.", "The remaining notes are on the crystal's structure and ground state.", "A real form can lie above another if it is made at high pressure or temperature. DFT can also misrank two forms, as r²SCAN puts rutile above anatase, and hcp Co above bcc."], "caution": "Some of these results are doubtful; see the notes after them.", "structure": {"cell": {"a": 4.242, "c": 64.66}, "sites": [["Bi", "3a", 0, 0, 0], ["Bi", "3a", 0, 0, 0.2679], ["Ge", "3a", 0, 0, 0.4504], ["Ge", "3a", 0, 0, 0.5398], ["Ge", "3a", 0, 0, 0.7281], ["Te", "3a", 0, 0, 0.0831], ["Te", "3a", 0, 0, 0.185], ["Te", "3a", 0, 0, 0.3615], ["Te", "3a", 0, 0, 0.6343], ["Te", "3a", 0, 0, 0.8051], ["Te", "3a", 0, 0, 0.9067]], "relaxed_in": "r²SCAN+rVV10", "starting_structure": "a calculated one from the Materials Project"}, "values": {"conductivity_W_per_m_K": 1.4, "conductivity_by_axis_W_per_m_K": null, "isotopically_pure_conductivity_W_per_m_K": 1.4, "conductivity_in_100_nm_grains_W_per_m_K": 1.2, "lattice_thermal_diffusivity_mm2_per_s": 1.0, "isochoric_heat_capacity_MJ_per_m3_K": 1.33, "heat_carriers": {"median_free_path_nm": 10, "median_speed_km_per_s": 1.1, "median_lifetime_ps": 8.9, "percent_of_heat_capacity_that_carries_half_the_heat": 4.9}, "frequency_below_which_heat_is_carried_cm-1": {"50%": 42, "90%": 103}, "percent_of_heat_by_frequency_cm-1": {"0 to 20": 15, "20 to 40": 31, "40 to 60": 28, "60 to 80": 14, "80 to 100": 2, "100 to 120": 2, "120 to 140": 3, "140 to 160": 3, "over 160": 2}, "percent_of_heat_by_branch": {"1": 11, "2": 11, "3": 11, "4": 8, "5": 6, "6": 11, "7 to 33": 43}, "modes_that_carry_the_most_heat": [{"branch": 6, "at": "q = (1/9, 0, 0)", "equivalent_wavevectors": 6, "frequency_cm-1": 35, "speed_km_per_s": 2.6, "lifetime_ps": 13, "percent_of_heat": 1.7}, {"branch": 6, "at": "q = (1/9, 0, 1/3)", "equivalent_wavevectors": 6, "frequency_cm-1": 34, "speed_km_per_s": 2.5, "lifetime_ps": 13, "percent_of_heat": 1.5}, {"branch": 3, "at": "q = (0, 0, 1/3)", "equivalent_wavevectors": 2, "frequency_cm-1": 4, "speed_km_per_s": 2.3, "lifetime_ps": 420, "percent_of_heat": 1.4}, {"branch": 6, "at": "q = (0, 1/9, 1/3)", "equivalent_wavevectors": 6, "frequency_cm-1": 36, "speed_km_per_s": 2.4, "lifetime_ps": 12, "percent_of_heat": 1.2}, {"branch": 6, "at": "q = (1/9, 0, 2/3)", "equivalent_wavevectors": 6, "frequency_cm-1": 34, "speed_km_per_s": 2.3, "lifetime_ps": 13, "percent_of_heat": 1.2}, {"branch": 2, "at": "q = (0, 1/9, 2/3)", "equivalent_wavevectors": 6, "frequency_cm-1": 16, "speed_km_per_s": 1.5, "lifetime_ps": 27, "percent_of_heat": 1.0}, {"branch": 2, "at": "q = (0, 1/9, 1/3)", "equivalent_wavevectors": 6, "frequency_cm-1": 16, "speed_km_per_s": 1.7, "lifetime_ps": 18, "percent_of_heat": 1.0}, {"branch": 1, "at": "q = (0, 1/9, 1/3)", "equivalent_wavevectors": 6, "frequency_cm-1": 16, "speed_km_per_s": 1.5, "lifetime_ps": 23, "percent_of_heat": 1.0}], "heat_capacity_weighted_anharmonic_linewidth_percent_of_frequency": 1.9, "cubic_forces_at_classical_thermal_displacements_percent_of_harmonic": 21, "four_phonon_percent_of_heat_carrying_phonons_scattering": 12, "tunnelling_percent_of_conductivity": 9}, "ground_state": {"method": "r²SCAN+rVV10", "program": "dft", "energy_above_hull_meV_per_atom": 58, "magnetic_order": "none"}, "notes_on_the_results": {"notes": ["The values by direction aren't settled, since the mesh of phonons is too coarse for them.", "In r²SCAN+rVV10 the crystal has no gap, or one of under 0.1 eV. Heat that electrons carry, which is most of a good metal's, is left out, and so is their scattering of phonons. In our test, InAs, InSb and black phosphorus, whose calculated gaps are under 0.1 eV, came within 13% of their measured conductivities. Cu, TiC and θ-TaN came within 15% of the lattice's part in published calculations that have that scattering, but W was 4 times as high. Al was about 2 to 3.5 times as high as published even without it. TiN, HfN, TaC and NbC, which were checked for their high values, were 4 to 9 times as high as published lattice parts.", "The conductivity would be 15% higher without four-phonon scattering, and 6% lower in the relaxation-time approximation.", "A separate calculation of its harmonic spectrum, by frozen waves, found no imaginary mode at its own wavevectors.", "The remaining notes are on the crystal's structure and ground state.", "Another structure of this formula, one built by analogy with a form of Ge₃As₂Te₆, in space group R-3m, lies 15 meV per atom below the crystal.", "The ground state's bands, in r²SCAN+rVV10, touch or overlap only slightly, and that functional can close a real gap."]}, "run_times": {"this_property": ["Drawing of randomly displaced supercells: 1 s on 4 vCPUs (AMD EPYC).", "r²SCAN+rVV10 single point, 132 runs: from 26 s (44 atoms, 18 k-points) to 3.8 min (55 atoms, 24 k-points) on 16 vCPUs, summing to 2.0 h.", "phono3py and FourPhonon, phonon Boltzmann transport with three-phonon scattering and randomly sampled four-phonon processes, after a fit of force constants to given forces (11 atoms, 729 three-phonon q-points): 4.0 min on 16 vCPUs (AMD EPYC).", "Together these used 32 vCPU-hours."]}}